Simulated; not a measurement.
{"material": "amorphous SiO₂/largely crystalline HfO₂ with an oxide layer of 50% Sm and 50% Te", "family": "dipole layers between amorphous silica and largely crystalline hafnia", "design": {"dopant": "Sm", "codopant": "Te", "share": 50}, "added_cations_1e14_per_cm2": {"Sm": 3.63, "Te": 3.63}, "method": "Learned potentials made this structure. NEP89 quenched the two films, and PET-MAD relaxed them, and then, with every mass set to 25 u, melted the middle of the stack at 5000 K, held it at 3200 K for 4.5 ps, cooled it to 1400 K in 9 ps and then to 100 K, and relaxed it. r²SCAN in our DFT code at 500 eV (PAW, Γ point, dipole correction) then relaxed it for up to 12 steps, towards 0.12 eV/Å. Atoms tagged 0 stayed where the potentials put them, and those tagged 2 moved as one body. The undoped stacks' and crystalline oxides' values were calculated beforehand in our DFT code, with the same PAW files. A threshold shift is the vacuum step of a blank, which is the same stack with a layer of HfO₂, less this stack's. The learned potential is poor for open 4f shells, so it melted Y in place of Sm, and only the DFT relaxation tells the two apart. There Sm is trivalent, with its 4f electrons held in the core, so their levels are left out of the gap.", "check_against_measurements": "This method missed its check: for six elements, differences between mean shifts were 0.32 V off, where 0.25 was allowed and predicting no change gives 0.44. That supports a large change's direction, and not its size. The other quantities are unchecked. No measured shift was compared for Sm. No measured shift was compared for Te.", "limits": "There is no silicon channel, gate metal or fixed charge, and the layer was put at the interface by hand. The potentials have no explicit long-range electrostatics. PET-MAD's energies favour large dipoles more than r²SCAN's do, so it probably exaggerates differences between layers. The slab's free faces can set its gap. The melt's height is fixed by an assumed volume for each oxide, which the added thickness mostly repeats.", "note": "This is one small glass. Its step scatters from glass to glass by 0.6 to 1.2 V, depending on the layer, so only the mean of many is a prediction. A state's shares are as our DFT code divides it among the atoms, and another division would give other shares.", "caution": "Some of these results are doubtful; see the notes after them.", "zero_of_the_shifts": "The blank only adds HfO₂ to HfO₂, which should shift nothing, yet its vacuum step lies 0.26 ± 0.05 V from that of the stack with no layer, for an unknown cause. So the zero of these shifts is unsure by about that much, and those from the blank were mostly more negative than the measured ones.", "threshold_shift_of_all_cells_V": {"mean": -0.492, "standard_error": 0.078, "cells": 128, "mean_from_the_stack_with_no_layer": -0.228}, "r2SCAN": {"vacuum_step_hafnia_less_silica_eV": -2.294, "slab_gap_eV": 3.78, "highest_filled_state_shares": {"O": 0.87, "Si": 0.01, "Hf": 0.01, "Sm": 0.01, "Te": 0.09}, "lowest_empty_state_shares": {"O": 0.4, "Si": 0.0, "Hf": 0.59, "Sm": 0.0, "Te": 0.01}, "threshold_shift_V": 0.517, "largest_force_left_eV_per_angstrom": 0.116, "dopants": {"Sm": {"effective_coordination_number": 5.82, "oxygen_bond_angstrom": 2.334, "share_of_its_oxygens_on_Si": 0.3, "share_of_its_oxygens_on_Hf": 0.6}, "Te": {"effective_coordination_number": 3.2, "oxygen_bond_angstrom": 1.918, "share_of_its_oxygens_on_Si": 0.46, "share_of_its_oxygens_on_Hf": 0.31}}, "Si_O_Si_bridges": 40, "oxygens_on_one_Si": 16, "O_O_bonds": 0}, "structure_from_the_learned_potentials": {"cell_angstrom": [10.5, 10.5, 30.0], "elements": "O O Si O Si Si Si O O O O Si O O O O O O O Si O Si O Si O Si Si O O Si O Si O O O O O Si O O Si O Si Si O O Si O O O O Si Si O O O Si O Si O O O O O O O O Si O Si Si O O O O O Hf O O Hf Hf Hf O O Hf O O O O O Hf O O Hf Hf Hf Hf O O O O O Hf O Hf O O O Hf O O O O O O O Hf Hf Hf Hf Hf O Hf Hf O O O O O O Hf O O Hf O O O Hf O O Hf O O O Sm O Te Te O O O O O Sm Sm Te O Te Sm O O O O O O O", "tags": "1010111001001001011010101001001001000011101110100000010011100111011000101121211111112112222112121211112112212112222211111121211111112111122111111111111111111111111111", "positions_angstrom": [[3.489, 1.358, 9.999], [4.858, 1.587, 7.628], [4.937, 6.811, 9.562], [4.294, 5.002, 6.706], [9.904, 1.131, 10.891], [0.875, 0.968, 12.758], [9.741, 5.302, 16.725], [9.667, 4.363, 6.11], [8.791, 8.791, 8.254], [9.683, 0.828, 12.526], [9.619, 6.216, 7.774], [8.195, 3.984, 6.731], [3.928, 5.733, 10.277], [8.882, 0.385, 5.159], [7.023, 5.058, 6.375], [1.022, 0.962, 11.1], [2.601, 3.229, 5.894], [1.609, 10.348, 13.61], [2.012, 8.85, 15.957], [2.325, 1.642, 5.995], [3.224, 3.867, 14.471], [7.65, 1.052, 6.005], [3.662, 6.584, 12.798], [9.894, 7.629, 8.51], [4.169, 9.367, 13.811], [5.708, 5.776, 6.963], [1.197, 8.036, 6.234], [9.98, 4.969, 10.214], [0.794, 8.129, 7.832], [0.125, 5.529, 6.68], [5.567, 7.756, 10.694], [8.999, 10.402, 8.259], [2.305, 1.253, 7.598], [2.582, 4.241, 11.95], [0.942, 1.291, 5.252], [7.701, 0.554, 7.557], [5.988, 5.991, 8.55], [3.509, 1.893, 8.505], [0.256, 7.529, 14.536], [9.632, 6.27, 12.516], [2.975, 5.759, 11.55], [0.524, 9.231, 5.382], [6.557, 3.625, 12.036], [6.72, 8.248, 15.712], [0.973, 5.029, 13.883], [8.339, 3.732, 8.328], [1.995, 3.845, 13.406], [3.242, 3.494, 8.514], [4.696, 9.592, 7.071], [5.389, 7.23, 6.301], [7.774, 2.646, 5.952], [4.857, 0.524, 6.37], [4.173, 8.086, 6.978], [5.702, 2.585, 11.045], [3.883, 7.493, 8.472], [3.593, 0.827, 5.386], [8.754, 3.934, 9.914], [5.82, 9.206, 16.707], [10.404, 6.273, 11.067], [1.544, 5.079, 7.34], [6.196, 0.616, 5.471], [9.388, 2.561, 10.446], [1.186, 2.454, 13.334], [9.974, 7.509, 10.122], [0.556, 6.672, 5.613], [9.219, 0.155, 9.832], [1.506, 6.508, 11.346], [10.387, 0.167, 5.739], [2.803, 8.039, 6.118], [2.924, 4.26, 7.109], [10.232, 6.072, 14.028], [10.269, 0.291, 7.349], [4.951, 2.622, 21.575], [0.696, 8.25, 20.794], [6.062, 4.428, 23.017], [3.076, 0.916, 20.305], [1.787, 6.174, 23.994], [5.056, 6.192, 21.536], [2.013, 2.684, 18.652], [1.327, 6.326, 20.291], [4.725, 5.439, 14.482], [3.035, 7.442, 17.352], [7.318, 2.901, 20.43], [8.481, 8.104, 21.967], [9.472, 0.925, 23.772], [9.141, 8.939, 18.859], [8.64, 0.784, 21.995], [6.06, 0.927, 23.025], [8.258, 2.675, 24.119], [3.117, 7.926, 23.956], [6.95, 6.18, 22.399], [5.913, 7.161, 14.739], [7.295, 5.704, 20.253], [1.787, 9.671, 23.998], [4.035, 7.933, 22.134], [6.95, 2.676, 22.4], [1.085, 2.367, 20.359], [8.256, 6.17, 24.114], [5.911, 4.406, 15.619], [3.256, 6.62, 15.506], [5.754, 3.978, 18.406], [3.138, 7.747, 20.339], [9.474, 4.426, 23.759], [8.619, 5.099, 17.906], [5.35, 5.686, 19.359], [3.113, 0.923, 23.945], [0.036, 2.668, 23.056], [7.314, 9.2, 14.52], [6.95, 9.677, 22.402], [8.518, 4.445, 22.036], [2.519, 6.074, 22.127], [8.256, 9.671, 24.125], [0.035, 6.173, 23.058], [0.034, 9.671, 23.067], [6.06, 7.927, 23.026], [0.747, 4.421, 24.832], [4.03, 4.417, 22.132], [4.037, 0.856, 22.152], [5.614, 9.471, 18.641], [9.037, 4.425, 20.013], [6.082, 2.822, 16.679], [1.741, 1.789, 15.964], [9.472, 7.926, 23.768], [8.263, 7.161, 18.644], [3.115, 4.427, 23.944], [0.587, 4.35, 20.612], [0.521, 0.356, 20.343], [2.612, 9.664, 22.154], [6.448, 7.773, 19.322], [0.289, 4.096, 16.881], [7.845, 1.418, 19.27], [5.028, 9.649, 21.462], [0.747, 0.926, 24.841], [9.592, 9.473, 20.724], [7.774, 7.546, 16.719], [6.584, 0.149, 12.53], [9.786, 6.332, 19.855], [1.786, 2.672, 23.992], [0.746, 7.92, 24.839], [3.68, 9.326, 18.426], [2.18, 9.53, 19.914], [3.777, 4.551, 20.11], [7.789, 2.004, 17.41], [2.445, 2.719, 22.069], [4.252, 2.51, 19.218], [7.464, 10.103, 20.319], [4.798, 0.946, 11.364], [0.197, 8.668, 16.584], [9.25, 5.443, 15.172], [3.864, 1.588, 12.82], [9.674, 2.48, 19.587], [5.673, 4.727, 12.795], [7.4, 2.706, 13.098], [3.566, 0.799, 14.816], [5.816, 8.427, 12.822], [2.172, 3.383, 16.778], [7.528, 4.317, 10.902], [7.462, 0.94, 14.015], [2.388, 8.12, 13.888], [4.738, 6.644, 17.803], [1.204, 8.834, 18.228], [2.024, 6.169, 18.47], [10.322, 6.835, 17.151], [5.893, 1.381, 15.069], [4.162, 2.239, 16.956], [5.833, 0.972, 18.866]]}, "structure_after_r2SCAN": {"cell_angstrom": [10.5, 10.5, 30.0], "elements": "O O Si O Si Si Si O O O O Si O O O O O O O Si O Si O Si O Si Si O O Si O Si O O O O O Si O O Si O Si Si O O Si O O O O Si Si O O O Si O Si O O O O O O O O Si O Si Si O O O O O Hf O O Hf Hf Hf O O Hf O O O O O Hf O O Hf Hf Hf Hf O O O O O Hf O Hf O O O Hf O O O O O O O Hf Hf Hf Hf Hf O Hf Hf O O O O O O Hf O O Hf O O O Hf O O Hf O O O Sm O Te Te O O O O O Sm Sm Te O Te Sm O O O O O O O", "tags": "1010111001001001011010101001001001000011101110100000010011100111011000101121211111112112222112121211112112212112222211111121211111112111122111111111111111111111111111", "positions_angstrom": [[3.576, 1.298, 9.973], [4.858, 1.587, 7.628], [4.903, 6.75, 9.521], [4.294, 5.002, 6.706], [9.997, 1.032, 10.8], [0.984, 0.638, 12.582], [9.685, 4.634, 16.518], [9.667, 4.363, 6.11], [8.791, 8.791, 8.254], [9.79, 0.664, 12.411], [9.619, 6.216, 7.774], [8.195, 3.984, 6.731], [3.916, 5.61, 10.15], [8.882, 0.385, 5.159], [7.023, 5.058, 6.375], [1.095, 0.7, 10.923], [2.601, 3.229, 5.894], [1.659, 9.954, 13.379], [1.938, 8.239, 15.912], [2.325, 1.642, 5.995], [3.326, 3.449, 14.318], [7.65, 1.052, 6.005], [3.815, 6.199, 12.725], [9.894, 7.629, 8.51], [4.214, 8.945, 13.831], [5.708, 5.776, 6.963], [1.197, 8.036, 6.234], [10.114, 4.903, 10.067], [0.794, 8.129, 7.832], [0.125, 5.529, 6.68], [5.54, 7.671, 10.642], [8.999, 10.402, 8.259], [2.305, 1.253, 7.598], [2.634, 3.974, 11.79], [0.942, 1.291, 5.252], [7.701, 0.554, 7.557], [5.988, 5.991, 8.55], [3.509, 1.893, 8.505], [0.157, 7.05, 14.541], [9.69, 5.986, 12.419], [3.045, 5.502, 11.466], [0.524, 9.231, 5.382], [6.736, 3.322, 11.962], [6.854, 7.74, 15.688], [1.049, 4.665, 13.745], [8.339, 3.732, 8.328], [2.113, 3.509, 13.255], [3.242, 3.494, 8.514], [4.696, 9.592, 7.071], [5.389, 7.23, 6.301], [7.774, 2.646, 5.952], [4.857, 0.524, 6.37], [4.173, 8.086, 6.978], [5.955, 2.329, 10.882], [3.883, 7.493, 8.472], [3.593, 0.827, 5.386], [8.9, 3.839, 9.863], [6.003, 8.587, 16.799], [10.492, 6.153, 10.998], [1.544, 5.079, 7.34], [6.196, 0.616, 5.471], [9.668, 2.503, 10.318], [1.376, 2.088, 13.188], [10.057, 7.45, 10.127], [0.556, 6.672, 5.613], [9.118, 0.129, 9.836], [1.59, 6.343, 11.385], [10.387, 0.167, 5.739], [2.803, 8.039, 6.118], [2.924, 4.26, 7.109], [10.233, 5.606, 13.913], [10.269, 0.291, 7.349], [4.937, 1.772, 21.425], [0.69, 7.392, 20.683], [6.044, 3.562, 22.852], [3.016, 0.103, 20.154], [1.769, 5.308, 23.828], [5.034, 5.343, 21.409], [1.937, 1.94, 18.458], [1.318, 5.472, 20.108], [4.825, 5.0, 14.421], [2.975, 6.737, 17.247], [7.333, 2.02, 20.285], [8.471, 7.233, 21.813], [9.454, 0.06, 23.606], [9.142, 8.138, 18.765], [8.651, -0.1, 21.825], [6.042, 0.062, 22.859], [8.24, 1.809, 23.953], [3.099, 7.06, 23.79], [6.932, 5.314, 22.233], [5.976, 6.71, 14.734], [7.276, 4.859, 20.154], [1.769, 8.806, 23.832], [4.004, 7.066, 21.977], [6.932, 1.811, 22.234], [1.061, 1.533, 20.185], [8.238, 5.304, 23.949], [6.017, 3.951, 15.534], [3.266, 6.085, 15.379], [5.801, 3.299, 18.313], [3.145, 6.882, 20.16], [9.456, 3.56, 23.594], [8.558, 4.359, 17.675], [5.294, 4.962, 19.239], [3.095, 0.058, 23.78], [0.018, 1.802, 22.89], [7.453, 8.746, 14.557], [6.932, 8.812, 22.237], [8.516, 3.568, 21.872], [2.507, 5.235, 21.976], [8.238, 8.806, 23.959], [0.017, 5.307, 22.893], [0.016, 8.806, 22.902], [6.042, 7.062, 22.86], [0.729, 3.555, 24.666], [4.013, 3.559, 21.974], [4.009, 0.013, 21.982], [5.601, 8.68, 18.704], [9.013, 3.595, 19.854], [6.175, 2.328, 16.532], [1.739, 1.248, 15.807], [9.454, 7.06, 23.602], [8.258, 6.374, 18.5], [3.097, 3.562, 23.778], [0.566, 3.509, 20.468], [0.5, -0.483, 20.179], [2.603, 8.805, 21.999], [6.446, 6.909, 19.197], [0.2, 3.379, 16.637], [7.865, 0.572, 19.077], [4.995, 8.79, 21.244], [0.729, 0.06, 24.675], [9.604, 8.627, 20.619], [7.91, 6.896, 16.585], [6.739, -0.235, 12.436], [9.776, 5.48, 19.668], [1.768, 1.807, 23.826], [0.728, 7.054, 24.674], [3.669, 8.563, 18.325], [2.165, 8.696, 19.778], [3.724, 3.765, 19.972], [7.776, 1.332, 17.306], [2.431, 1.861, 21.916], [4.242, 1.715, 19.0], [7.404, 9.221, 20.207], [5.021, 0.701, 11.076], [0.139, 7.964, 16.484], [9.248, 4.825, 14.951], [4.096, 1.181, 12.572], [9.676, 1.666, 19.409], [5.799, 4.359, 12.732], [7.566, 2.347, 12.987], [3.672, 0.479, 14.64], [5.928, 8.052, 12.805], [2.056, 2.812, 16.675], [7.735, 4.131, 10.943], [7.624, 0.588, 13.868], [2.38, 7.703, 13.742], [4.673, 5.9, 17.68], [1.195, 7.945, 18.151], [2.0, 5.316, 18.293], [10.349, 6.088, 16.996], [6.059, 0.987, 14.879], [4.291, 1.656, 16.726], [5.865, 0.165, 18.811]]}, "notes_on_the_results": {"known_limit": "Where our DFT code holds a lanthanide's 4f shell in the core, it uses pslibrary's PAW files with an added f projector. That projector was set by agreement with VASP, so a repeat in VASP isn't wholly independent. "}, "run_times": ["melt and quench of 2 cells with the learned potential PET-MAD, 64 runs (166 atoms): 2,149 to 7,914 s each on 4 vCPUs (AMD EPYC, Intel Xeon).", "r²SCAN relaxation in our DFT code, 128 runs (166 atoms): 129 to 959 s each on 16 vCPUs (AMD EPYC, Intel Xeon).", "HSE06 single point in our DFT code, 4 runs (166 atoms): 522 to 1,186 s each on 16 vCPUs (AMD EPYC, Intel Xeon)."]}